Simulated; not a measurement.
{"molecule": "ZrCl4(C2H4)", "what": "The cross section and rate for the ionisation of tetrachloro(ethylene)zirconium by electrons, with its polarisability, in the gas", "formula": "C2H4Cl4Zr", "ligands": {"C2H4": "ethylene"}, "about": "Each species is calculated as one molecule in vacuum, in its lowest form found. Molecules are chosen to fill series, and some have never been made.", "series": ["The ions of ZrCl4L (L neutral), in the gas"], "method": {"structure": "The lowest form found of the neutral, a singlet, from starts that the learned potential OrbMol-v2 proposed. It was relaxed in ωB97X-D3(BJ), in PySCF.", "cross_section": "The binary-encounter-Bethe (BEB) model of Kim and Rudd (Phys. Rev. A 50, 3954), a formula with no fitted constant, on the binding and kinetic energies of Hartree–Fock orbitals from PySCF 2.15.1. Those are in def2-TZVP. The level with the largest share (97%) of the orbital that ωB97X-D3(BJ)'s ion lacks is moved to ωB97M-V's vertical ionisation energy, as is any that lies above that, and the others keep Hartree–Fock's energies, which are often too deep. The rates depend strongly on those levels, so they're rougher than the peak. It's the total over all the ions that a collision gives, but leaves out excitation followed by autoionisation. Orbitals of like energies are listed together. Atoms beyond Ne have that basis uncontracted, and SBKJC core potentials, after Huo and Kim (Chem. Phys. Lett. 319, 576). Ionisation from those cores is left out.", "on_G₀W₀'s_levels": "The same sum, on ωB97X-D3(BJ)'s orbitals in that basis, with their binding energies from PySCF's G₀W₀ (density-fitted, by analytic continuation), and with no level moved. Each estimates a band of the photoelectron spectrum, without spin–orbit coupling, though beyond about 20 eV a real band often breaks up into satellites. Levels that DFT puts deeper than 40 eV only keep DFT's energies, and are marked so. A level's make-up is Löwdin's, in the free atoms' orbitals.", "dipole_and_polarisability": "ωB97M-V without its VV10 term, in PySCF, with all electrons in x2c-TZVPPall and diffuse functions. The polarisability is the electronic part alone, from the dipole in small static fields."}, "checks_against_measurements": ["On 1 measured peak cross section of a transition metal's compound, BEB on Hartree–Fock's levels is off by 0.30 Å² (2.0%), but that is too few to judge. BEB on G₀W₀'s levels is off by 9.7%.", "The rates, and the cross sections away from the peak, aren't checked.", "On 23 measured first photoelectron bands of transition metals' compounds (mostly closed shells), G₀W₀ is off by a mean of 0.25 eV (2.6%) and at most 0.7 eV, which passes the limit of 5% that was set beforehand. Their deeper levels aren't checked.", "On 16 measured polarisabilities (of hydrides, halides, three metallocenes and OsO4), ωB97M-V is off by a mean of 0.31 Å³ (3.6%), which passes the limit of 6% that was set beforehand, as do its trends. It had no case like this one, so this counts as unchecked."], "vertical_ionisation_energy_eV": {"ωB97M-V": 10.83, "PBE0-D3(BJ)": 10.45, "r²SCAN-D4": 10.19, "B2GP-PLYP-D3(BJ)": 10.82, "CCSD(T)": 11.01}, "Hartree–Fock_orbitals_[binding_eV,kinetic_eV,electrons]": [[11.4, 27.5, 2, "moved to the ionisation energy"], [12.4, 24.2, 4], [12.8, 23.3, 2], [13.3, 23.0, 4], [13.7, 22.2, 4], [13.8, 21.7, 2], [14.3, 25.8, 6], [14.7, 23.7, 2], [15.1, 28.1, 2], [17.3, 34.6, 2], [18.9, 25.2, 2], [22.8, 33.8, 2], [29.2, 16.6, 6], [29.5, 30.4, 2], [29.9, 24.6, 2], [44.2, 40.5, 6], [71.6, 27.8, 2], [306.9, 435.9, 4]], "BEB_cross_section_Å²": {"12 eV": 0.139, "15 eV": 1.84, "20 eV": 6.83, "30 eV": 13.5, "50 eV": 19.0, "70 eV": 20.1, "100 eV": 19.6, "200 eV": 15.4, "500 eV": 8.93, "1000 eV": 5.39}, "its_peak": {"eV": 74, "Å²": 20.2}, "BEB_rate_coefficient_for_Maxwellian_electrons_m³_per_s": {"kT = 2 eV": {"value": 2.6e-16, "with_the_methods'_highest_and_lowest_ionisation_energies": [2.5e-16, 2.9e-16]}, "kT = 3 eV": {"value": 2.8e-15, "with_the_methods'_highest_and_lowest_ionisation_energies": [2.8e-15, 3e-15]}, "kT = 5 eV": {"value": 2.3e-14, "with_the_methods'_highest_and_lowest_ionisation_energies": [2.2e-14, 2.3e-14]}, "kT = 10 eV": {"value": 1.3e-13, "with_the_methods'_highest_and_lowest_ionisation_energies": [1.3e-13, 1.3e-13]}}, "on_G₀W₀'s_levels": {"G₀W₀_levels_[binding_eV,kinetic_eV,electrons,make-up]": [[11.1, 28.7, 2, "51% C 2p, 47% Cl 3p"], [11.6, 24.6, 4, "98% Cl 3p"], [11.9, 23.6, 2, "99% Cl 3p"], [12.4, 23.5, 4, "94% Cl 3p"], [12.8, 22.8, 6, "77% Cl 3p"], [13.2, 26.3, 6, "71% Cl 3p"], [13.6, 23.8, 2, "82% Cl 3p"], [14.1, 27.7, 2, "43% C 2p, 41% H 1s"], [15.9, 35.1, 2, "69% C 2p, 25% H 1s"], [17.4, 25.5, 2, "66% C 2p, 27% H 1s"], [20.6, 34.6, 2, "35% H 1s, 34% C 2s"], [24.4, 16.8, 4, "90% Cl 3s"], [24.8, 19.6, 4, "73% Cl 3s"], [25.1, 32.8, 2, "42% C 2s, 32% Cl 3s"], [38.8, 40.4, 6, "97% Zr 4p"], [63.0, 27.9, 2, "98% Zr 4s", "DFT's"], [280.7, 435.4, 4, "99% C 1s", "DFT's"]], "BEB_cross_section_Å²": {"12 eV": 0.205, "15 eV": 3.13, "20 eV": 8.82, "30 eV": 16.3, "50 eV": 22.1, "70 eV": 23.1, "100 eV": 22.2, "200 eV": 17.2, "500 eV": 9.91, "1000 eV": 5.96}, "its_peak": {"eV": 70, "Å²": 23.1}, "BEB_rate_coefficient_for_Maxwellian_electrons_m³_per_s": {"kT = 2 eV": 3.9e-16, "kT = 3 eV": 4e-15, "kT = 5 eV": 3e-14, "kT = 10 eV": 1.6e-13}, "agreement": "Its first level, at 11.07 eV, is 2% above ωB97M-V's vertical ionisation energy. Its peak is 15% above that on Hartree–Fock's levels, and its rate at kT = 3 eV is 42% above theirs."}, "in_ωB97M-V": {"dipole_moment_D": 3.13, "mean_polarisability_Å³": 18.2}, "atoms_in_ωB97X-D3(BJ)_Å": "Zr 0.000 0.000 0.000; Cl 2.061 -0.934 -0.570; Cl -0.702 0.684 -2.096; Cl -1.762 -1.451 0.520; Cl 0.068 2.069 1.077; C 0.411 -0.485 2.963; C 1.066 -1.503 2.407; H -0.670 -0.494 3.068; H 0.935 0.375 3.362; H 2.147 -1.507 2.336; H 0.546 -2.381 2.038", "run_times": ["ωB97X-D3(BJ) relaxations of a neutral species, with its vibrations, and its single points in four functionals and with spin–orbit coupling, and its ions at that structure, its Hartree–Fock orbitals and its dipole in small fields, in PySCF (11 atoms): 1,484 s on 8 vCPUs (AMD EPYC).", "ωB97X-D3(BJ) single points of a neutral and its cation, with the neutral's Hartree–Fock orbitals and G0W0 levels, in PySCF (11 atoms): 184 s on 8 vCPUs (AMD EPYC)."]}